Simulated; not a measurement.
{"formula": "Tl6Te3S", "space_group": "C2/m", "property": "plasma frequency and Fermi velocity", "method": {"name": "r²SCAN+rVV10", "program": "The DFT code and BoltzTraP2 26.3.1", "known_error": "In our tests on 28 metals, its plasma frequencies missed the measured ones by 13% in the median and were mostly too high, most of all in the magnets Fe and FeSn, at 1.7 and 2.6 times the measured."}, "notes": ["BoltzTraP2 interpolated the bands from 512 irreducible k-points. The sums over the Fermi surface are at 300 K, without spin–orbit coupling. The plasma frequency is Drude's, unscreened. All electrons are taken to have one mean free path λ, which isn't calculated. Correlations that make electrons heavier are left out."], "caution": "Some of these results are doubtful; see the notes after them.", "values": {"plasma_frequency_eV": 0.51, "rms_fermi_velocity_1e5_m_per_s": 3.15, "resistivity_times_mean_free_path_1e-16_ohm_m2": 670, "lowest_plasma_frequency_eV": 0.41, "highest_plasma_frequency_eV": 0.56, "resistivity_times_mean_free_path_along_best_axis_1e-16_ohm_m2": 552, "resistivity_times_mean_free_path_along_worst_axis_1e-16_ohm_m2": 864}, "structure": {"cell": {"a": 14.64, "b": 6.932, "c": 6.624, "beta": 105.86}, "sites": [["Tl", "4i", 0.3785, 0, 0.7661], ["Tl", "8j", 0.1452, 0.2522, 0.7732], ["Te", "2a", 0, 0, 0], ["Te", "4i", 0.168, 0, 0.381], ["S", "2d", 0, 0.5, 0.5]], "relaxed_in": "r²SCAN+rVV10", "starting_structure": "a calculated one from the Alexandria database"}, "ground_state": {"method": "r²SCAN+rVV10", "program": "dft", "energy_above_hull_meV_per_atom": 41, "magnetic_order": "none"}, "notes_on_the_results": {"notes": ["The plasma frequency is 0.56 eV at 12° from [10−1], 0.53 along b and 0.41 at 31° from [101], with a root mean square of 0.51. On their own k-mesh, these sums have 0.032 states per eV and atom at the Fermi level.", "The resistivity times λ is 552 × 10⁻¹⁶ Ω m² at 20° from a, 664 along b and 864 at 20° from the normal to the ab plane, with a harmonic mean of 670.", "In this method it has few carriers, whose number rests on a slight overlap of the bands, so these figures are only rough.", "The remaining notes are on the crystal's structure and ground state.", "The ground state's bands, in r²SCAN+rVV10, touch or overlap only slightly, and that functional can close a real gap."]}, "run_times": {"this_property": ["r²SCAN+rVV10 single point with band energies, 5 runs (10 atoms, 144 k-points): from 17 s (bands at 189 k-points) to 35 s (bands at 512 k-points) on 16 vCPUs (Intel Xeon), summing to 2.1 min.", "BoltzTraP2, band interpolation and Boltzmann transport, 3 runs (10 atoms, 2 bands): from 3 s (72 irreducible k-points) to 3 s (512 irreducible k-points) on 4 vCPUs (AMD EPYC), summing to 9 s.", "Together these used 34 vCPU-minutes."]}}